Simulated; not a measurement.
{"formula": "GdYCr2O8", "space_group": "I-4m2", "property": "effective masses", "method": {"name": "r²SCAN+U without spin–orbit coupling or phonons, as the bare bands' conductivity masses, averaged over each edge's carriers at 300 K", "program": "The DFT code and BoltzTraP2 26.3.1"}, "notes": ["A carrier's mass is the harmonic mean over directions.", "The distance to the next band is the least at one k-point, among the states within 0.1 eV of the edge.", "A density-of-states mass is that of one band with both spins which would hold as many carriers.", "Spin–orbit coupling on its heavy atoms can change the masses markedly.", "The moments are held in their order, which a real crystal may have lost at 300 K. Another order, even of nearly the same energy, can halve or double a heavy mass.", "These masses can depend strongly on the U, and with the same U two codes differed by a quarter in one of our tests. Real carriers in such a crystal may hop as small polarons, which are left out.", "Coordinates of k are in the reciprocal axes of the conventional cell.", "The remaining notes are on the crystal's structure and ground state.", "In our tests on oxides, the gap in r²SCAN with a U missed measured ones by 0.5 eV on average, and was about as often too wide as too narrow.", "r²SCAN+U can choose the wrong magnetic order, or give one to a crystal that really has none."], "caution": "Some of these results are doubtful; see the notes after them.", "structure": {"cell": {"a": 7.154, "c": 6.272}, "sites": [["Gd", "2a", 0, 0, 0], ["Y", "2c", 0, 0.5, 0.25], ["Cr", "2b", 0, 0, 0.5], ["Cr", "2d", 0, 0.5, 0.75], ["O", "8i", 0.184, 0, 0.6712], ["O", "8i", 0.32, 0, 0.0754]], "relaxed_in": "r²SCAN+U (U = 1 eV on Cr)", "starting_structure": "a guess, made by putting other elements into another crystal's structure, and relaxing or resizing it with learned potentials"}, "values": {"electron_mass_mₑ": 5.3, "electron_masses_by_direction_mₑ": {"in the ab plane": 22, "along c": 2.1}, "electron_density_of_states_mass_mₑ": 5.7, "effective_density_of_conduction_states_at_300_K_per_cm3": 3.4e+20, "conduction_bottom_at": "zone-boundary point k = (1, 0, 0)", "distance_to_the_next_conduction_band_of_its_spin_eV": 0.03, "distance_to_the_conduction_bottom_of_the_other_spin_eV": 0.81, "hole_mass_mₑ": 4.4, "hole_masses_by_direction_mₑ": {"in the ab plane": 5.8, "along c": 3.0}, "hole_density_of_states_mass_mₑ": 3.3, "effective_density_of_valence_states_at_300_K_per_cm3": 1.5e+20, "valence_top_at": "zone-boundary point k = (1, 0, 0)", "distance_to_the_next_valence_band_of_its_spin_eV": 0.05, "distance_to_the_valence_top_of_the_other_spin_eV": 2.19}, "ground_state": {"method": "r²SCAN+U", "program": "dft", "energy_above_hull_meV_per_atom": 4, "magnetic_order": "ferromagnetic"}, "notes_on_the_results": {"notes": ["HSE06 puts the conduction bottom at Γ, so the electrons' masses may differ from these.", "HSE06 puts the valence top near k = (0, 0, 0.4), so the holes' masses may differ from these.", "The gap of these bands, 0.34 eV, is well under HSE06's, 1.30, but HSE06 can overstate the gaps of such compounds, so either may be the nearer.", "The real crystal may be a metal, without these band edges."], "on_the_method": {"known_error": "We have no test on magnets or on bands as narrow as its electrons' and holes', whose masses depend strongly on the functional and the U, and whose real carriers often hop as small polarons."}}, "run_times": {"this_property": ["r²SCAN+U single point with band energies, 5 runs (12 atoms, 256 k-points, spin-polarised): from 23 s (bands at 40 k-points) to 56 s (bands at 320 k-points) on 16 vCPUs, summing to 3.1 min.", "BoltzTraP2, band interpolation and Boltzmann transport (12 atoms, 4 bands, 385 irreducible k-points): 6 s on 4 vCPUs (AMD EPYC).", "Together these used 50 vCPU-minutes."]}}